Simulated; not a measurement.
{"formula": "SrAg2SiSe2S2", "space_group": "C2", "property": "band gap under pressure", "method": {"name": "r²SCAN, from cells of slightly less and more volume with the shape and atoms relaxed, at 0 K", "program": "dft", "known_error": "In our tests of r²SCAN on nine mostly stiff crystals without moments, the gap's dE/d ln V was on average 1.0 eV from the measured one and its dE/dP 7 meV per GPa, though a soft crystal's error per GPa can be many times that."}, "notes": ["The remaining notes are on the crystal's structure and ground state.", "r²SCAN puts Cu's and Ag's filled d levels too high, so such a compound's gap is typically 0.6 to 1.1 eV too narrow, and can close."], "values": {"gap_slope_with_pressure_meV_per_GPa": -29.3, "gap_slope_with_log_volume_eV": 1.26, "least_direct_gap_slope_with_log_volume_eV": 1.97, "hydrostatic_bulk_modulus_GPa": 43.0}, "structure": {"cell": {"a": 10.327, "b": 7.018, "c": 6.907, "beta": 131.11}, "sites": [["Ag", "4c", 0.1957, 0, 0.2095], ["Sr", "2a", 0, 0.4991, 0], ["Si", "2b", 0, 0.0152, 0.5], ["Se", "4c", 0.1589, 0.8165, 0.8476], ["S", "4c", 0.1607, 0.188, 0.4808]], "relaxed_in": "r²SCAN", "starting_structure": "a calculated one from the Open Quantum Materials Database"}, "ground_state": {"method": "r²SCAN", "program": "dft", "energy_above_hull_meV_per_atom": 22, "band_gap_eV": 0.83, "magnetic_order": "none"}, "notes_on_the_results": {"notes": ["With 2% less and more volume (steps of 0.02 in ln V), and the shape and atoms relaxed, the pressure changes by +0.92 and −0.80 GPa, which is a bulk modulus of 43.0 GPa. Each 1% of volume changes a by 0.24%, b by 0.51% and c by 0.04%, and the angles too.", "The r²SCAN gap changes by −24 meV when squeezed and by +27 meV when stretched, so dE/d ln V is 1.26 eV and dE/dP is −29.3 meV per GPa.", "The least direct gap changes by −38 meV when squeezed and by +41 meV when stretched, so its dE/d ln V is 1.97 eV and its dE/dP is −45.9 meV per GPa."]}, "run_times": {"this_property": ["r²SCAN relaxation in a fixed cell, 9 runs (8 atoms, 6×6×6 k-mesh): from 16 s (3 steps) to 29 s (5 steps) on 16 vCPUs, summing to 3.3 min.", "r²SCAN single point with band energies, 3 runs (8 atoms, 5×5×5 k-mesh, bands at 68 k-points): 23 to 24 s each on 4 vCPUs (AMD EPYC), summing to 70 s.", "Together these used 58 vCPU-minutes."]}}